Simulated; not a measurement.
{"material": "amorphous SiO₂/largely crystalline HfO₂ with an oxide layer of 50% Tb and 50% Tm", "family": "dipole layers between amorphous silica and largely crystalline hafnia", "design": {"dopant": "Tb", "codopant": "Tm", "share": 50}, "added_cations_1e14_per_cm2": {"Tb": 3.63, "Tm": 3.63}, "method": "Learned potentials made this structure. NEP89 quenched the two films, and PET-MAD relaxed them, and then, with every mass set to 25 u, melted the middle of the stack at 5000 K, held it at 3200 K for 4.5 ps, cooled it to 1400 K in 9 ps and then to 100 K, and relaxed it. r²SCAN in our DFT code at 500 eV (PAW, Γ point, dipole correction) then relaxed it for up to 12 steps, towards 0.12 eV/Å. Atoms tagged 0 stayed where the potentials put them, and those tagged 2 moved as one body. The undoped stacks' and crystalline oxides' values were calculated beforehand in our DFT code, with the same PAW files. A threshold shift is the vacuum step of a blank, which is the same stack with a layer of HfO₂, less this stack's. The learned potential is poor for open 4f shells, so it melted Y in place of Tb, and only the DFT relaxation tells the two apart. There Tb is trivalent, with its 4f electrons held in the core, so their levels are left out of the gap. The learned potential is poor for open 4f shells, so it melted Lu in place of Tm, and only the DFT relaxation tells the two apart. There Tm is trivalent, with its 4f electrons held in the core, so their levels are left out of the gap.", "check_against_measurements": "This method missed its check: for six elements, differences between mean shifts were 0.32 V off, where 0.25 was allowed and predicting no change gives 0.44. That supports a large change's direction, and not its size. The other quantities are unchecked. No measured shift was compared for Tb. No measured shift was compared for Tm.", "limits": "There is no silicon channel, gate metal or fixed charge, and the layer was put at the interface by hand. The potentials have no explicit long-range electrostatics. PET-MAD's energies favour large dipoles more than r²SCAN's do, so it probably exaggerates differences between layers. The slab's free faces can set its gap. The melt's height is fixed by an assumed volume for each oxide, which the added thickness mostly repeats.", "note": "This is one small glass. Its step scatters from glass to glass by 0.6 to 1.2 V, depending on the layer, so only the mean of many is a prediction. A state's shares are as our DFT code divides it among the atoms, and another division would give other shares.", "caution": "Some of these results are doubtful; see the notes after them.", "zero_of_the_shifts": "The blank only adds HfO₂ to HfO₂, which should shift nothing, yet its vacuum step lies 0.26 ± 0.05 V from that of the stack with no layer, for an unknown cause. So the zero of these shifts is unsure by about that much, and those from the blank were mostly more negative than the measured ones.", "threshold_shift_of_all_cells_V": {"mean": -0.295, "standard_error": 0.077, "cells": 128, "mean_from_the_stack_with_no_layer": -0.03}, "r2SCAN": {"vacuum_step_hafnia_less_silica_eV": -1.969, "slab_gap_eV": 3.776, "highest_filled_state_shares": {"Si": 0.01, "O": 0.94, "Hf": 0.03, "Tm": 0.02, "Tb": 0.0}, "lowest_empty_state_shares": {"Si": 0.0, "O": 0.4, "Hf": 0.59, "Tm": 0.0, "Tb": 0.0}, "threshold_shift_V": 0.573, "largest_force_left_eV_per_angstrom": 0.232, "dopants": {"Tb": {"effective_coordination_number": 5.78, "oxygen_bond_angstrom": 2.3, "share_of_its_oxygens_on_Si": 0.57, "share_of_its_oxygens_on_Hf": 0.52}, "Tm": {"effective_coordination_number": 4.91, "oxygen_bond_angstrom": 2.177, "share_of_its_oxygens_on_Si": 0.47, "share_of_its_oxygens_on_Hf": 0.47}}, "Si_O_Si_bridges": 38, "oxygens_on_one_Si": 20, "O_O_bonds": 0}, "structure_from_the_learned_potentials": {"cell_angstrom": [10.5, 10.5, 29.0], "elements": "Si O O Si O O O O O O O O O O Si O O O O Si O Si O Si O O O Si O O Si O Si Si O O O O O Si O O Si Si Si Si Si O O O O O O Si Si O O O Si Si Si Si O O O O O O Si Si O O O O Hf O O Hf Hf O O Hf O O O O O Hf Hf O O Hf Hf O O Hf O O O O O Hf O O O Hf Hf Hf O O Hf O O O Hf O O O O O O O O Hf O Hf Hf Hf Hf O O O O O O O O Hf Hf Hf Hf O O O Tm Tb O Tb O O O Tb Tm Tm O Tb O O O O O O O Tm", "tags": "10011111001101001000000010101101100110010001010000011001001111001111100122122122222111111222112121112121222112121222112211221121211122121222111111111111111111111111", "positions_angstrom": [[5.084, 5.098, 9.82], [6.033, 1.217, 6.28], [3.886, 8.082, 8.596], [7.87, 5.57, 13.362], [0.848, 0.637, 11.778], [0.205, 5.425, 9.417], [10.472, 1.083, 9.361], [6.241, 4.058, 10.292], [4.447, 2.524, 8.007], [1.002, 2.716, 5.243], [6.411, 5.341, 14.115], [6.144, 10.299, 16.298], [8.086, 0.843, 7.966], [1.484, 7.737, 9.728], [3.244, 1.565, 8.536], [6.092, 9.52, 7.812], [1.229, 3.195, 11.024], [9.304, 9.105, 8.015], [6.905, 5.936, 6.008], [1.547, 9.244, 5.847], [5.449, 5.414, 8.259], [9.769, 4.477, 8.476], [0.288, 3.91, 7.376], [2.596, 6.413, 5.97], [7.325, 0.246, 14.122], [10.462, 9.365, 5.568], [7.963, 2.546, 11.718], [6.982, 0.121, 6.982], [5.156, 6.476, 10.687], [3.582, 4.445, 10.079], [2.14, 1.703, 5.858], [8.035, 5.161, 11.794], [2.557, 3.954, 16.482], [4.805, 9.402, 8.783], [7.857, 9.764, 5.914], [8.823, 3.678, 9.534], [3.307, 4.165, 12.702], [8.753, 5.523, 7.786], [1.642, 5.239, 5.372], [0.701, 0.135, 13.326], [5.622, 3.816, 6.107], [9.032, 7.354, 5.951], [8.516, 5.862, 6.222], [6.316, 0.97, 15.181], [4.952, 2.414, 6.456], [1.063, 1.614, 10.508], [9.152, 8.893, 6.379], [4.192, 6.049, 5.95], [2.104, 0.169, 5.306], [2.278, 7.878, 5.265], [9.487, 4.816, 5.36], [2.614, 1.519, 9.998], [1.89, 3.068, 15.316], [5.515, 5.344, 6.623], [2.284, 7.912, 8.347], [8.659, 10.02, 10.358], [2.138, 6.531, 7.525], [2.01, 1.713, 7.494], [9.174, 0.04, 8.953], [0.707, 6.509, 10.469], [2.489, 4.273, 11.327], [7.773, 3.838, 10.808], [3.814, 0.082, 8.374], [1.738, 9.137, 7.45], [1.698, 5.724, 11.516], [0.584, 8.181, 18.127], [8.533, 7.024, 13.718], [10.146, 7.152, 11.477], [5.405, 7.956, 11.386], [0.465, 4.179, 5.785], [3.65, 2.209, 5.508], [5.222, 9.223, 10.344], [7.263, 10.017, 23.69], [2.015, 3.006, 23.708], [7.313, 8.23, 19.628], [2.016, 10.01, 23.696], [4.459, 6.502, 23.757], [2.025, 8.344, 19.482], [5.888, 3.006, 22.216], [9.703, 3.009, 23.754], [7.263, 3.013, 23.684], [0.643, 10.011, 22.224], [9.705, 6.513, 23.748], [3.536, 5.163, 16.015], [9.135, 4.385, 17.255], [8.519, 9.886, 19.569], [0.085, 6.416, 15.659], [3.04, 1.371, 15.381], [7.503, 4.887, 19.611], [2.015, 6.513, 23.706], [4.459, 3.0, 23.752], [0.645, 3.012, 22.233], [2.211, 4.654, 19.654], [6.18, 3.102, 20.131], [10.028, 4.76, 21.938], [4.837, 9.857, 17.988], [2.052, 8.258, 21.744], [0.843, 10.034, 20.078], [5.725, 1.303, 18.343], [1.483, 4.235, 17.726], [7.3, 8.26, 21.739], [4.878, 3.156, 18.579], [10.026, 8.262, 21.932], [3.343, 2.793, 19.814], [2.055, 4.763, 21.751], [8.558, 8.261, 23.321], [3.307, 1.253, 23.329], [7.387, 1.195, 19.557], [7.65, 6.419, 16.394], [7.301, 4.768, 21.735], [2.05, 1.225, 19.651], [4.458, 10.003, 23.754], [6.184, 6.465, 20.1], [9.704, 10.011, 23.747], [8.554, 1.261, 23.318], [7.298, 1.261, 21.732], [6.057, 9.943, 20.048], [6.361, 4.487, 17.823], [10.027, 1.264, 21.934], [4.772, 1.254, 21.933], [3.312, 10.278, 19.313], [1.37, 6.457, 20.033], [4.777, 4.757, 21.942], [3.307, 8.252, 23.33], [6.23, 8.311, 17.943], [7.57, 4.465, 16.005], [8.555, 4.76, 23.321], [9.627, 6.911, 17.194], [5.889, 10.006, 22.222], [0.794, 3.086, 20.045], [3.622, 8.001, 18.332], [10.349, 1.192, 14.154], [2.051, 1.265, 21.744], [4.775, 8.254, 21.939], [0.881, 1.341, 17.999], [7.265, 6.512, 23.7], [8.649, 3.208, 19.743], [0.646, 6.511, 22.23], [5.894, 6.507, 22.227], [3.31, 4.754, 23.334], [10.054, 2.932, 18.319], [8.736, 1.42, 17.995], [4.398, 7.99, 12.663], [2.418, 7.222, 14.216], [0.406, 7.028, 13.709], [4.126, 5.806, 13.857], [7.045, 2.436, 15.519], [8.541, 2.133, 13.674], [3.456, 10.252, 16.465], [8.688, 4.384, 14.254], [8.92, 8.734, 16.752], [7.17, 8.392, 15.424], [9.987, 10.091, 18.073], [8.786, 8.687, 11.882], [5.053, 7.617, 15.464], [4.911, 6.509, 17.428], [8.605, 6.569, 19.149], [3.933, 5.04, 18.803], [10.493, 9.16, 13.345], [4.826, 1.345, 14.597], [3.619, 2.716, 17.0], [6.874, 8.026, 11.982], [2.214, 0.071, 14.01], [3.607, 8.839, 14.449]]}, "structure_after_r2SCAN": {"cell_angstrom": [10.5, 10.5, 29.0], "elements": "Si O O Si O O O O O O O O O O Si O O O O Si O Si O Si O O O Si O O Si O Si Si O O O O O Si O O Si Si Si Si Si O O O O O O Si Si O O O Si Si Si Si O O O O O O Si Si O O O O Hf O O Hf Hf O O Hf O O O O O Hf Hf O O Hf Hf O O Hf O O O O O Hf O O O Hf Hf Hf O O Hf O O O Hf O O O O O O O O Hf O Hf Hf Hf Hf O O O O O O O O Hf Hf Hf Hf O O O Tm Tb O Tb O O O Tb Tm Tm O Tb O O O O O O O Tm", "tags": "10011111001101001000000010101101100110010001010000011001001111001111100122122122222111111222112121112121222112121222112211221121211122121222111111111111111111111111", "positions_angstrom": [[5.075, 5.049, 9.782], [6.033, 1.217, 6.28], [3.886, 8.082, 8.596], [8.007, 5.374, 13.059], [0.564, 0.904, 11.898], [0.21, 5.414, 9.386], [10.454, 1.02, 9.353], [6.149, 3.898, 10.201], [4.447, 2.524, 8.007], [1.002, 2.716, 5.243], [6.577, 5.119, 13.855], [6.359, 10.06, 15.685], [8.086, 0.843, 7.966], [1.492, 7.755, 9.728], [3.244, 1.565, 8.536], [6.092, 9.52, 7.812], [1.143, 3.246, 10.862], [9.304, 9.105, 8.015], [6.905, 5.936, 6.008], [1.547, 9.244, 5.847], [5.449, 5.414, 8.259], [9.769, 4.477, 8.476], [0.288, 3.91, 7.376], [2.596, 6.413, 5.97], [7.714, 0.039, 13.548], [10.462, 9.365, 5.568], [7.955, 2.405, 11.52], [6.982, 0.121, 6.982], [5.31, 6.372, 10.723], [3.498, 4.557, 9.953], [2.14, 1.703, 5.858], [8.056, 5.058, 11.487], [2.719, 3.747, 15.972], [4.805, 9.402, 8.783], [7.857, 9.764, 5.914], [8.8, 3.564, 9.384], [3.28, 4.074, 12.491], [8.753, 5.523, 7.786], [1.642, 5.239, 5.372], [0.791, -0.01, 13.297], [5.622, 3.816, 6.107], [9.032, 7.354, 5.951], [8.516, 5.862, 6.222], [6.626, 0.721, 14.578], [4.952, 2.414, 6.456], [0.993, 1.636, 10.47], [9.152, 8.893, 6.379], [4.192, 6.049, 5.95], [2.104, 0.169, 5.306], [2.278, 7.878, 5.265], [9.487, 4.816, 5.36], [2.56, 1.476, 10.005], [2.111, 2.874, 14.769], [5.515, 5.344, 6.623], [2.284, 7.912, 8.347], [8.589, 10.007, 10.337], [2.138, 6.531, 7.525], [2.01, 1.713, 7.494], [9.143, 0.015, 8.943], [0.624, 6.559, 10.391], [2.409, 4.298, 11.185], [7.717, 3.685, 10.62], [3.814, 0.082, 8.374], [1.738, 9.137, 7.45], [1.584, 5.74, 11.49], [0.787, 7.965, 17.522], [8.649, 6.817, 13.464], [10.01, 7.204, 11.3], [5.405, 7.909, 11.362], [0.465, 4.179, 5.785], [3.65, 2.209, 5.508], [5.34, 9.156, 10.303], [7.466, 9.749, 23.125], [2.218, 2.738, 23.142], [7.55, 7.996, 19.079], [2.218, 9.742, 23.13], [4.661, 6.235, 23.191], [2.191, 8.099, 18.911], [6.09, 2.738, 21.651], [9.905, 2.742, 23.188], [7.465, 2.745, 23.118], [0.845, 9.743, 21.658], [9.907, 6.245, 23.182], [3.725, 4.957, 15.612], [9.195, 4.206, 16.98], [8.739, 9.641, 18.911], [0.185, 5.947, 15.286], [3.383, 1.267, 14.838], [7.756, 4.603, 19.025], [2.218, 6.245, 23.141], [4.661, 2.733, 23.186], [0.847, 2.744, 21.667], [2.373, 4.398, 19.111], [6.388, 2.84, 19.591], [10.23, 4.493, 21.373], [5.064, 9.645, 17.474], [2.254, 7.99, 21.179], [1.032, 9.772, 19.517], [5.939, 1.055, 17.8], [1.625, 3.983, 17.199], [7.502, 7.992, 21.174], [5.037, 2.882, 18.104], [10.228, 7.994, 21.367], [3.495, 2.525, 19.299], [2.257, 4.495, 21.186], [8.76, 7.993, 22.756], [3.51, 0.985, 22.764], [7.617, 0.95, 18.992], [7.714, 6.149, 16.083], [7.504, 4.5, 21.17], [2.222, 0.944, 19.092], [4.661, 9.735, 23.189], [6.397, 6.185, 19.481], [9.907, 9.743, 23.182], [8.757, 0.993, 22.753], [7.501, 0.994, 21.167], [6.27, 9.687, 19.508], [6.505, 4.161, 17.323], [10.229, 0.996, 21.369], [4.974, 0.986, 21.367], [3.524, 10.045, 18.78], [1.527, 6.208, 19.47], [4.979, 4.489, 21.376], [3.51, 7.985, 22.764], [6.45, 8.123, 17.413], [7.695, 4.208, 15.576], [8.757, 4.493, 22.756], [9.77, 6.644, 16.758], [6.091, 9.739, 21.656], [0.965, 2.817, 19.507], [3.818, 7.787, 17.807], [10.488, 0.77, 14.432], [2.254, 0.998, 21.179], [4.977, 7.987, 21.373], [1.08, 1.113, 17.443], [7.467, 6.244, 23.135], [8.848, 2.868, 19.269], [0.848, 6.244, 21.664], [6.096, 6.239, 21.661], [3.513, 4.486, 22.769], [10.246, 2.678, 17.805], [8.914, 1.216, 17.405], [4.182, 7.891, 12.401], [2.449, 7.0, 14.106], [0.506, 6.789, 13.408], [4.236, 5.729, 13.534], [7.349, 2.17, 14.999], [8.982, 1.968, 13.297], [3.674, 10.164, 15.996], [8.899, 4.193, 13.864], [9.095, 8.421, 16.162], [7.232, 8.05, 14.948], [10.161, 9.883, 17.31], [8.696, 8.792, 11.952], [5.116, 7.38, 15.079], [5.172, 6.245, 17.043], [8.857, 6.345, 18.728], [4.112, 4.773, 18.351], [10.696, 8.998, 13.123], [5.146, 1.152, 14.006], [3.807, 2.527, 16.486], [6.735, 8.04, 12.254], [2.399, -0.03, 13.594], [3.583, 8.648, 14.278]]}, "notes_on_the_results": {"known_limit": "Where our DFT code holds a lanthanide's 4f shell in the core, it uses pslibrary's PAW files with an added f projector. That projector was set by agreement with VASP, so a repeat in VASP isn't wholly independent. "}, "run_times": ["melt and quench of 2 cells with the learned potential PET-MAD, 64 runs (164 atoms): 1,967 to 5,433 s each on 4 vCPUs (AMD EPYC, Intel Xeon).", "r²SCAN relaxation in our DFT code, 128 runs (164 atoms): 155 to 978 s each on 16 vCPUs (AMD EPYC, Intel Xeon).", "HSE06 single point in our DFT code, 4 runs (164 atoms): 608 to 1,750 s each on 16 vCPUs (AMD EPYC, Intel Xeon)."]}